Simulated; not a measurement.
{"formula": "Sr5Sn2As6", "space_group": "Pbam", "property": "barrier to an ion's migration", "of": {"ion": "Sr", "charge": 2, "mechanism": "vacancy", "path": "the easiest"}, "method": {"name": "r²SCAN+rVV10 in a supercell, on paths from nudged elastic bands in the learned potential PET-MAD", "program": "The DFT code, with UPET 0.3.1 and ASE 3.30 for the paths", "known_error": "For doubly charged ions in crystals without moments we have compared only four barriers with measurements, which plain r²SCAN missed by 0.1 to 0.3 eV, three of them too low."}, "notes": ["The barrier is the least energy, above the lowest form of one isolated vacancy, at which the hops that were found join into an endless path. The energy to make the vacancy, its binding to other defects, and zero-point motion are left out.", "The supercell has 78 atoms and repeats every 12.5 Å, with the crystal's lattice held. The vacancy is made by removing Sr²⁺, against a uniform background charge, so no polaron goes with it.", "The potential's own figures and the size corrections come from structures that the learned potential PET-MAD relaxed and DFT didn't. The potential was trained on r²SCAN, and has no notion of charge.", "Each energy has its own size correction, for the strain between the defect and its periodic copies, which the potential finds in a cell of 312 atoms. By a sum over point charges, the charge's interaction with its copies makes the barrier too high by about 0.7 eV divided by the static permittivity, which wasn't calculated.", "An element's sites are numbered in the order in which the structure lists them.", "The search follows a limited number of forms and hops, and can miss a lower path.", "Fixed settings of the search for hops, unless a run says otherwise: BFGS relaxes the defect's forms to 0.015 eV/Å or for 150 steps, whichever comes first. Each hop is first relaxed halfway along, in up to 5 of the roomiest ways past the atoms in between. Only hops that may bear on a barrier, and a few more, get a band, by one of those ways. Another way gets one only if its middle lies below that band's top, so a lower way can be missed. A band starts with 5 to 9 images between its ends, and has springs of 1 eV/Å² and the improved tangent. FIRE moves it to 0.3 eV/Å or for 25 steps, and then, with its top image climbing and looser limits for the others, to 0.04 eV/Å or for 80 steps. A band that passes a resting place is split there. A top image that hasn't settled is then moved on its own, by BFGS. A hop is given up if its ends relax to other places, if over 0.12 eV/Å is left on its top image, or if an atom jumps over 2.2 Å between images. In a larger cell BFGS relaxes each form and saddle to 0.01 eV/Å or for 110 steps, with a saddle kept from moving along its unstable mode, or along its band if none is found. It counts as lost there if its fastest atom's distance to one of its 4 nearest neighbours changes by over 0.3 Å. Any band still running 120 minutes into the search is stopped, and so is any relaxation at 180 minutes.", "Fixed settings of the denser bands in PET-MAD: up to 12 hops that still have no saddle, and may decide the easiest path or the barrier that was asked for, get such bands from two starts, and keep the lower. Those have 7 to 35 images between their ends, whatever number the run has set, and springs of 5 eV/Å². FIRE moves them whole for up to 250 steps, and only then do their top images climb, by BFGS. They are given up 220 minutes into the search, and in this potential the search's other two limits on time are 180 minutes longer than usual.", "Fixed settings of DFT's correction of a hop: it takes up to 10 quasi-Newton steps, which start from the potential's force constants and move no atom over 0.2 Å. They end once the next is predicted to change the energy by under 0.02 eV, or 0.06 after the last that is allowed, and that change is added. A saddle whose first forces reach 0.15 eV/Å (rms) is also tested by a step off it, if any step is left.", "The values leave out spin–orbit coupling."], "caution": "The crystal's structure or ground state is in some doubt; see the notes after the results.", "structure": {"cell": {"a": 12.466, "b": 14.123, "c": 4.248}, "sites": [["Sr", "2a", 0, 0, 0], ["Sr", "4g", 0.1213, 0.2417, 0], ["Sr", "4g", 0.1293, 0.5681, 0], ["Sn", "4h", 0.2143, 0.8955, 0.5], ["As", "4g", 0.1315, 0.8039, 0], ["As", "4h", 0.0768, 0.397, 0.5], ["As", "4h", 0.1702, 0.0774, 0.5]], "relaxed_in": "r²SCAN+rVV10", "starting_structure": "a measured one from the Crystallography Open Database"}, "values": {"barrier_eV": 0.6, "path_crosses_the_crystal": "along c", "hops_calculated_in_DFT": [{"between": "Sr3 and Sr3", "length_Å": 4.25, "direction": "along c", "saddle_above_the_lowest_form_eV": 0.6}], "energy_above_the_lowest_form_eV": {"Sr1": 0.0, "Sr2": 0.04, "Sr3": 0.06}, "neighbours_of_the_moving_ion": {"at_the_limiting_saddle": "3 As at 2.86 to 3.12 Å, 2 more As at 3.39 Å and 2 Sn at 3.61 to 4.17 Å", "nearest_other_atom_there": "Sr at 4.13 Å", "nearest_As_there_had_they_not_moved": "2.56 to 3.11 Å", "nearest_As_when_it_is_on_its_lattice_site": "7 at 3.28 to 3.37 Å"}, "size_correction_in_the_barrier_eV": -0.11, "by_the_learned_potential_alone": {"barrier_eV": 0.65, "energies_along_the_limiting_hop_without_size_correction_eV": [0.17, 0.36, 0.63, 0.76, 0.76, 0.74, 0.6, 0.34, 0.17], "limiting_hop_bows_by_Å": 0.6}}, "ground_state": {"method": "r²SCAN+rVV10", "program": "dft", "energy_above_hull_meV_per_atom": 0, "magnetic_order": "none"}, "notes_on_the_results": {"notes": ["As the potential relaxes it, without DFT, the vacancy is lowest at Sr1. It is 0.06 eV higher at Sr2 and 0.13 eV higher at Sr3.", "For 1 of the other forms, DFT's energy is that of a structure which the potential relaxed and DFT didn't, since DFT's forces on it were already small.", "On the potential's vacancy and saddle, r²SCAN+rVV10 found forces of 0.05 eV/Å (rms). Relaxing them in r²SCAN+rVV10 moved atoms by up to 0.06 Å. That took 1 step for the vacancy and 1 step for the saddle.", "Of 14 candidate hops, the potential has a finished band for 8. The search dropped 1 of the 14 beforehand, for lying over about 5 eV halfway or for sliding to another resting place. With no correction for the cell's size, it has the limiting hop's top at 0.76 eV. The lowest hops that this calculation left to the potential are one from Sr3 to Sr3, of 3.75 Å along ⟨210⟩, with its top at 0.81 eV; one from Sr1 to Sr2, of 3.73 Å along ⟨120⟩, at 0.97 eV; one from Sr2 to Sr2, of 4.25 Å along c, at 0.97 eV. Those with no finished band include one from Sr2 to Sr3, of 5.92 Å, whose roughly relaxed middle lies at 3.11 eV.", "By the potential alone, on structures that it relaxed and with its size corrections, joining hops into one network in the ac plane takes 0.53 eV more than its own easiest path.", "Joining hops into one network in all three directions takes 1.45 eV, by a calculation that rests partly on structures which only the potential relaxed.", "In the supercell the potential has 0.76 eV for the saddle that limits its own easiest path, and on the same structures, with no atom moved, a second potential, PET-OMat, has 0.73 eV.", "The remaining notes are on the crystal's structure and ground state.", "In r²SCAN+rVV10, a gap as narrow as this crystal's is often half the real one, or less."]}, "run_times": {"this_property": ["The learned potential PET-MAD, relaxations and nudged elastic bands for a vacancy's hops, then single points of the smaller cell in PET-OMat (77 atoms, at least 8 paths, minima and saddles relaxed again with 311 atoms): 16 min on 16 vCPUs (AMD EPYC).", "The learned potential PET-MAD, finite-difference Hessian to precondition DFT's steps, 4 runs (77 atoms): 72 to 76 s each on 4 vCPUs (AMD EPYC), summing to 4.9 min.", "r²SCAN+rVV10 single point, 7 runs (77 atoms, 2 k-points, charged cell): 16 to 23 s each on 16 vCPUs (AMD EPYC), summing to 2.2 min.", "Together these used 5.2 vCPU-hours."]}}